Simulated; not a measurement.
{"step": "CH3C(CH2)NC(CH3)N* → CH3C(CH)NC(CH3)N* + H*", "face": "NiAl(110)", "about": "Part of a network of reactions for the thermal atomic layer deposition of NiAl on itself. The slab was cut from the crystal at rev-vdW-DF2's lattice (a = 2.881 Å), and is 6.2 Å thick, with its lowest 50% of atoms held and Al and Ni outermost. In rev-vdW-DF2 it had the lowest surface energy of 8 endings of 5 low-index faces that aren't polar, each in its smallest cell, at chemical potentials midway between those of the film's equilibria with its two neighbouring solids. In rev-vdW-DF2's tests of this slab with Cl, CO and an adatom, a finer k-mesh than the energies' moved an energy of adsorption by up to 0.02 eV (1.2%), a wider cell (where the site was the same) by 0.01 eV (1.1%), and more held layers by 0.04 eV (2.9%), where the percentages are of those energies' mean size.", "method": "Plane-wave PAW DFT in our DFT code. rev-vdW-DF2 made the structures and vibrations, from starts that learned potentials proposed, and r²SCAN+rVV10, optB88-vdW and RPBE are single points on those structures. optB88-vdW is close kin to rev-vdW-DF2, so their agreement shows little, and RPBE has no dispersion, so it binds large fragments too weakly. A star marks what is adsorbed. Each fragment is alone in its cell on a clean face, where a film that grows is crowded and rough. Energies are electronic, with no zero-point energy unless they say so. The slab is Al32Ni32, with its lowest 32 atoms held, in a cell of 0.94 nm² by 25 Å, with a dipole correction. Its k-mesh is 2×2 shifted for structures and 3×3 for energies, which are extrapolated from a Gaussian smearing of 0.2 eV. Each energy had a search for lower electronic states. rev-vdW-DF2's also tested for a magnet, and the other methods have spin only where it found one. Wavenumbers are with the slab held still, so by the reduced mass the stretch of a bond to one of its atoms is too low, by up to about half where that atom is much the lighter. Reactants and products are each at their lowest found, and apart, from runs that aren't among those timed here. Atoms count as bonded within 1.22 times the sum of their covalent radii plus 0.1 Å, and hollows of different stacking aren't told apart.", "search": "The learned potential PET-MAD began 18 scans and 40 guesses with the bonds half made, and refined the lowest, which it also tried at 24 other places. Another learned potential climbed from 32 copies of the lowest tops. DFT tried 4 of the lowest paths, and a lower one may exist. Moves between sites and conformers are taken to be faster than the step. One calculator jumped between all these structures, which is the likely cause of any warning on its trajectory's energy.", "known_errors": ["Against 15 barriers of small molecules on Ru, Rh, Ir and NiAl, derived from measurements (three are those of functionals that match molecular beams, one of them RPBE), the mean absolute error was 0.41 eV (46% of the mean size) in rev-vdW-DF2, 0.50 (55%) in r²SCAN+rVV10, 0.35 (39%) in optB88-vdW and 0.16 (18%) in RPBE. On average rev-vdW-DF2 put the 7 from the gas 0.56 eV (77%) too low, the 5 splittings on the surface 0.29 eV (31%) too low and the 3 recombinations 0.28 eV (22%) too high. In rev-vdW-DF2, 29 differences between them of over 0.2 eV (0.87 on average) were 58% off, and 86% had the right sign. So rev-vdW-DF2 missed our pass mark (0.2 eV and 25%, with differences under 50% off and 85% right in sign). RPBE met it. Trends between faces are barely tested. No measured case had a halogen, a precursor or a large ligand, or was on Mo or a silicide.", "A random 162 steps were searched again on PET-MAD alone, about three times as hard and from another seed. In rev-vdW-DF2 its top was over 0.1 eV lower (about 14% of a typical barrier) in 24, and that much higher in 11. Only 10 of the lower ones were converged saddles that lead to the products, and those were at most 0.5 eV lower.", "As a test of the program alone, VASP made r²SCAN+rVV10 single points on the same structures for 1099 steps of smaller fragments without spin. Its barriers differed from our DFT code's by a mean 0.004 eV (0.6% of their mean size), and by at most 0.03."], "outcome": "The top is a saddle that was converged on DFT's forces, with a negative curvature along its mode. DFT relaxations from its two sides gave the structures before and after it. Those could stop at 0.05 eV/Å, so either may be a shelf and no true minimum.", "top_above_the_reactants_eV": {"rev-vdW-DF2": 0.68, "r²SCAN+rVV10": 0.53, "optB88-vdW": 0.84, "RPBE": 1.07, "range": "0.54 eV, 69% of their mean size (0.31 eV without RPBE)"}, "reaction_energy_eV": {"rev-vdW-DF2": -0.01, "r²SCAN+rVV10": -0.24, "optB88-vdW": 0.13, "RPBE": 0.38, "range": "0.62 eV, 326% of their mean size (0.37 eV without RPBE)", "signs": "differ"}, "rates": {"about": "By transition-state theory, at kT/h over the highest in free energy of the top and the two sides, with no tunnelling, diffusion or count of equivalent paths. Where two fragments meet, a constant is per site, and is to be multiplied by both coverages. The adsorbate's atoms vibrate harmonically on a rigid slab, with imaginary modes and those under 50 cm⁻¹ raised to that, which understates the entropy of what is loosely bound.", "°C": [200, 300, 400], "forward": {"rev-vdW-DF2_zero_point_change_to_the_top_eV": -0.14, "rev-vdW-DF2_prefactor_over_the_top_at_300_°C_per_s": "5.4e+11", "log10_rate_constant_per_s": {"rev-vdW-DF2": [5.9, 6.9, 7.7], "r²SCAN+rVV10": [7.5, 8.2, 8.8], "optB88-vdW": [4.2, 5.5, 6.5], "RPBE": [1.7, 3.5, 4.7], "range": [5.8, 4.7, 4.1], "range_without_RPBE": [3.3, 2.7, 2.3]}}, "backward": {"rev-vdW-DF2_zero_point_change_to_the_top_eV": -0.01, "rev-vdW-DF2_prefactor_over_the_top_at_300_°C_per_s": "8.5e+12", "log10_rate_constant_per_s": {"rev-vdW-DF2": [5.6, 6.9, 7.8], "r²SCAN+rVV10": [4.7, 6.2, 7.3], "optB88-vdW": [5.4, 6.7, 7.7], "RPBE": [5.6, 6.9, 7.8], "range": [0.9, 0.7, 0.5], "range_without_RPBE": [0.9, 0.7, 0.5]}}}, "in_rev-vdW-DF2": {"apart": {"CH3C(CH2)NC(CH3)N*": "N to 1 Al; N to 1 Al and 2 Ni", "CH3C(CH)NC(CH3)N*": "C to 1 Al and 1 Ni; N to 1 Al; C to 1 Ni; N to 1 Al and 2 Ni", "H*": "H to 1 Al and 2 Ni"}, "along_the_path": {"before": {"eV_against_the_top_on_the_structures_mesh": -0.63, "parting_C1–H2_Å": 1.09, "bonded": "C to 1 Ni (×2); N to 1 Al; N to 1 Al and 2 Ni"}, "top": {"eV_against_the_top_on_the_structures_mesh": 0.0, "parting_C1–H2_Å": 1.62, "bonded": "C to 1 Al and 1 Ni; H to 1 Ni; N to 1 Al; C to 1 Ni; N to 1 Al and 2 Ni"}, "after": {"eV_against_the_top_on_the_structures_mesh": -0.59, "parting_C1–H2_Å": 2.66, "bonded": "C to 1 Al and 1 Ni; H to 1 Al and 2 Ni; N to 1 Al; C to 1 Ni; N to 1 Al and 2 Ni"}}, "at_the_top": {"bonds_to_the_slab_Å": {"C1–Ni(s)": [2.0], "C1–Al(s)": [2.25], "H2–Ni(s)": [1.5], "N9–Al(s)": [1.98], "C10–Ni(s)": [2.25], "N15–Al(s)": [1.88], "N15–Ni(s)": [1.94, 2.15]}, "own_bonds_Å": {"C1–C4": 1.4, "C4–C5": 1.51, "C4–N9": 1.37, "N9–C10": 1.4, "C10–C11": 1.51, "C10–N15": 1.34}, "bader_charge_e": -2.0, "bader_charges_e": {"C1": -0.54, "C4": 0.41, "C5": 0.03, "N9": -1.36, "C10": 0.84, "C11": 0.03, "N15": -1.47}, "work_function_eV": {"clean": 4.89, "with_it": 3.71}, "d_band_centre_of_the_bonded_atoms_when_clean_eV": -1.53, "largest_move_of_a_slab_atom_Å": 0.19, "wavenumbers_cm-1": "840i 71 111 147 159 202 216 251 276 295 322 332 364 414 478 543 599 641 677 795 916 957 988 995 998 1011 1149 1236 1322 1345 1352 1355 1397 1418 1422 1444 1458 1827 2931 2945 2999 3006 3025 3043 3054", "structure_Å": "C1 0.00 0.00 1.68; H2 -1.58 -0.16 1.33; H3 -0.08 0.94 2.24; C4 0.49 -1.06 2.45; C5 0.88 -0.82 3.89; H6 0.88 -1.74 4.48; H7 1.87 -0.35 3.99; H8 0.15 -0.12 4.34; N9 0.62 -2.28 1.83; C10 1.79 -3.04 1.87; C11 2.82 -2.92 2.97; H12 2.42 -3.33 3.91; H13 3.70 -3.52 2.69; H14 3.14 -1.89 3.14; N15 1.88 -4.05 1.00; Al(s) 1.53 -0.04 0.04; Ni(s) -0.99 -0.11 -0.05; Al(s) -0.24 -2.50 0.07; Ni(s) 2.48 -2.35 -0.15; Al(s) 3.27 -4.87 0.04; Ni(s) 0.54 -4.85 -0.15"}}, "run_times": ["a search for a fragment's poses with the learned potential PET-MAD (79 atoms): 603 s on 16 vCPUs (AMD EPYC).", "a search for a step's saddles with the learned potential PET-MAD (79 atoms): 456 s on 16 vCPUs (Intel Xeon).", "rev-vdW-DF2 search for a saddle and its ends in our DFT code, with the learned potential PET-MAD choosing the steps, 2 runs (79 atoms): 724 to 1,047 s each on 16 vCPUs (Intel Xeon).", "rev-vdW-DF2 relaxation of a slab in our DFT code (64 atoms): 23 s on 16 vCPUs (AMD EPYC).", "rev-vdW-DF2 single point on a slab in our DFT code, with a search for lower electronic states, 3 runs (64 to 79 atoms): 12 to 166 s each on 16 vCPUs (AMD EPYC).", "r²SCAN+rVV10 single point on a slab in our DFT code, with a search for lower electronic states, 2 runs (64 to 79 atoms): 68 to 81 s each on 16 vCPUs (AMD EPYC).", "optB88-vdW single point on a slab in our DFT code, with a search for lower electronic states, 2 runs (64 to 79 atoms): 25 to 100 s each on 16 vCPUs (AMD EPYC, Intel Xeon).", "RPBE single point on a slab in our DFT code, with a search for lower electronic states, 2 runs (64 to 79 atoms): 17 to 31 s each on 16 vCPUs (AMD EPYC).", "searches for saddles and their ends with a learned potential, and not DFT (79 atoms): 16 s on one shared H100.", "rev-vdW-DF2 force constants of an adsorbate by finite differences in our DFT code, 3 runs (79 atoms): 266 to 453 s each on 16 vCPUs (AMD EPYC, Intel Xeon)."]}